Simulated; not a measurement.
{"material": "amorphous Sc₀.₈Zr₀.₂O₁.₆ on monolayer WSe₂", "family": "amorphous insulators on monolayer channels", "design": {"channel": "WSe2", "host": "Sc", "guest": "Zr", "share": 0.2, "nitrogen": 0}, "what": "one periodic stack of amorphous Sc₀.₈Zr₀.₂O₁.₆ and monolayer WSe₂, with two interfaces", "formula": "Sc40W12Zr10H8O84Se24", "method": "A stack is periodic, with one perfect trigonal prismatic sheet of 12 formula units between the two faces of a film of the insulator. The film was melted and quenched alone by the learned potential PET-MAD, with every mass set to 25 u, and four hydrogens on each face, which extra anions balance (two H₂O in an oxide). Restraints kept it within 21 Å, the anions apart, and each hydrogen on an anion near its face. That potential, with D3's dispersion, laid the sheet on the film and set the stack's height. Then r²SCAN+rVV10 relaxed its atoms for up to about eight steps at Γ, and r²SCAN at one other k-point lined up the sheet and the film's middle by the potentials at their atoms. The insulator's edges are medians over 6 cells of the glass alone, which PET-MAD quenched and r²SCAN relaxed. They are from PBE0 with 1/ε∞ of exact exchange, in one snapshot of PET-MAD's zero-point and 300 K vibrations. The sheet is cut from the 2H crystal, as r²SCAN+rVV10 relaxes that. Its edges are the free sheet's in HSE06, each moved as spin–orbit coupling moves r²SCAN's. The code is our DFT code, but for the crystal, the spin–orbit shifts and the glass's ε∞, which are VASP's.", "check_against_measurements": {"summary": "This method failed its check, against 20 barriers for holes by photoemission on MoS₂ and WS₂ of one or more layers. A change of insulator was 1.31 eV off (root mean square), where 0.5 was allowed and predicting no change gives 1.28. The values were 1.0 eV off, and the worst, one each of TiO₂ and ZnO, 2.5 eV. Three changes of channel on silica were 0.95 eV off, against 0.57. Six conduction edges by internal photoemission were from 0.4 eV too low to 1.4 eV too high. These figures are from before hydrogen was tethered to the anions in the melt. The channel's gap, which the barrier for electrons subtracts, is unchecked, as are the density, the permittivity and the bonds.", "properties": {}}, "caveats": ["The barriers rest on the dipoles of the film's faces, which the potential and the assumed amount of hydrogen set, and the standard errors leave that out. The potential feels no long-range field, and nothing keeps a film unpolarised. So a stack's barriers are for the film's middle, between faces whose own can differ by 2 eV. An insulator that is grown on a sheet may meet it quite differently, and its screening of the sheet's gap isn't included.", "A stack has a gap if r²SCAN gives it over 0.3 eV at its one k-point. The others are averaged in, and the mean is unsound if they are the majority.", "By our own rule, a cell is partly crystallised if its cations' strongest Bragg peak is over half a perfect crystal's. Glassy ones have 0.15 to 0.4 of it, and some lie between.", "The hybrid's gaps of these glasses can miss those of real films by about 2 eV either way. Silica's is 9.9 eV against a measured 8.9 (Afanas'ev and Stesmans, 2000).", "The quick quench leaves defects in some films, such as molecules of water, or silicon with under four anions."], "this_stack": {"electron_barrier_ev": 2.392, "hole_barrier_ev": 1.594, "r2scan_gap_at_one_k_point_ev": 2.211}, "mean_of_all_stacks": {"electron_barrier_ev": 1.737, "hole_barrier_ev": 2.249, "percent_with_a_gap": 100.0}, "partly_crystallised": false, "strongest_bragg_peak_of_the_cations": 0.457, "closest_pair_across_without_hydrogen": {"atoms": "Se–Sc", "angstrom": 2.79}, "hydrogens_on_no_anion": 0, "quench_ps": 14.7, "structure_from_learned_potential": {"lattice_angstrom": [[11.424, 0.0, 0.0], [-5.712, 9.894, 0.0], [0.0, 0.0, 24.315]], "sites_fractional": [["W", 0.1931, 0.6725, 0.0647], ["Se", 0.8588, 0.3375, 0.9953], ["Se", 0.8588, 0.3412, 0.1331], ["W", 0.3601, 0.0058, 0.0661], ["Se", 0.0275, 0.6755, 0.9954], ["Se", 0.0256, 0.6718, 0.1319], ["W", 0.193, 0.1746, 0.0664], ["Se", 0.86, 0.8427, 0.9975], ["Se", 0.8584, 0.8405, 0.1334], ["W", 0.3594, 0.5066, 0.0655], ["Se", 0.0265, 0.1736, 0.9975], ["Se", 0.0255, 0.1745, 0.1342], ["W", 0.5258, 0.8396, 0.0657], ["Se", 0.1931, 0.5062, 0.9965], ["Se", 0.1925, 0.5067, 0.1336], ["W", 0.5242, 0.3374, 0.065], ["Se", 0.1944, 0.0077, 0.9989], ["Se", 0.1917, 0.0057, 0.1343], ["W", 0.6928, 0.6748, 0.0644], ["Se", 0.3584, 0.3393, 0.9972], ["Se", 0.3603, 0.3409, 0.1343], ["W", 0.8589, 0.0081, 0.0658], ["Se", 0.5255, 0.6733, 0.9966], ["Se", 0.5267, 0.6729, 0.1337], ["W", 0.6921, 0.1728, 0.0653], ["Se", 0.3602, 0.8403, 0.997], ["Se", 0.3584, 0.838, 0.1341], ["W", 0.8616, 0.5058, 0.0626], ["Se", 0.525, 0.1716, 0.9969], ["Se", 0.5257, 0.173, 0.1339], ["W", 0.0252, 0.8399, 0.0655], ["Se", 0.6908, 0.5051, 0.9964], ["Se", 0.6963, 0.5064, 0.1298], ["W", 0.0257, 0.3406, 0.0652], ["Se", 0.6919, 0.0058, 0.9971], ["Se", 0.6921, 0.0069, 0.1343], ["O", 0.2588, 0.07, 0.3833], ["O", 0.0544, 0.7696, 0.354], ["Sc", 0.6955, 0.8028, 0.3551], ["O", 0.1967, 0.0391, 0.7829], ["Sc", 0.2552, 0.8801, 0.3822], ["O", 0.5466, 0.2235, 0.8133], ["O", 0.5289, 0.9269, 0.4922], ["O", 0.4736, 0.7027, 0.5842], ["O", 0.2978, 0.2508, 0.5306], ["Sc", 0.0347, 0.3656, 0.766], ["O", 0.4738, 0.0321, 0.3896], ["O", 0.8483, 0.2537, 0.596], ["O", 0.1631, 0.9622, 0.5386], ["Sc", 0.9946, 0.1932, 0.4386], ["Sc", 0.9306, 0.4814, 0.5921], ["O", 0.0461, 0.3818, 0.4688], ["Sc", 0.2825, 0.6678, 0.6039], ["O", 0.8859, 0.4229, 0.7606], ["O", 0.7049, 0.6276, 0.373], ["Sc", 0.8999, 0.1078, 0.308], ["Sc", 0.1288, 0.8237, 0.6541], ["Sc", 0.2022, 0.088, 0.4618], ["O", 0.0043, 0.7424, 0.8281], ["O", 0.0901, 0.1477, 0.2848], ["O", 0.0277, 0.2599, 0.36], ["O", 0.771, 0.4749, 0.3092], ["O", 0.8814, 0.7051, 0.456], ["Zr", 0.0085, 0.762, 0.5202], ["Zr", 0.0405, 0.4443, 0.3201], ["Sc", 0.6925, 0.092, 0.5489], ["Sc", 0.3796, 0.6969, 0.7544], ["O", 0.8051, 0.099, 0.4806], ["O", 0.7441, 0.1492, 0.7634], ["O", 0.0763, 0.966, 0.6527], ["Sc", 0.1903, 0.121, 0.5937], ["O", 0.4157, 0.4553, 0.3818], ["Sc", 0.3611, 0.405, 0.4686], ["Zr", 0.7638, 0.2339, 0.6807], ["O", 0.6294, 0.0354, 0.6523], ["Zr", 0.1574, 0.593, 0.4575], ["O", 0.8107, 0.9021, 0.2844], ["O", 0.9795, 0.4939, 0.3895], ["O", 0.55, 0.293, 0.3539], ["Sc", 0.676, 0.5847, 0.4569], ["O", 0.9286, 0.3013, 0.8479], ["O", 0.7349, 0.471, 0.8355], ["Sc", 0.2268, 0.2927, 0.3436], ["O", 0.109, 0.4851, 0.6065], ["Sc", 0.5814, 0.8402, 0.6462], ["O", 0.5613, 0.1944, 0.6988], ["O", 0.5123, 0.3628, 0.468], ["O", 0.2207, 0.5028, 0.7442], ["O", 0.7291, 0.2183, 0.3983], ["O", 0.9738, 0.549, 0.509], ["O", 0.6729, 0.2566, 0.5041], ["Sc", 0.4417, 0.0295, 0.6455], ["O", 0.0055, 0.6832, 0.5991], ["O", 0.7283, 0.9387, 0.576], ["Zr", 0.8906, 0.8227, 0.847], ["O", 0.7557, 0.6779, 0.8932], ["O", 0.3755, 0.3135, 0.8582], ["Sc", 0.0866, 0.0936, 0.7166], ["O", 0.3735, 0.2962, 0.2937], ["Sc", 0.3214, 0.4051, 0.7189], ["Zr", 0.5564, 0.4721, 0.3199], ["O", 0.5607, 0.1582, 0.2691], ["O", 0.8284, 0.9741, 0.8356], ["O", 0.8735, 0.8128, 0.5534], ["O", 0.2877, 0.7013, 0.5207], ["Sc", 0.3461, 0.9186, 0.5209], ["O", 0.121, 0.2365, 0.7783], ["Sc", 0.8815, 0.6104, 0.3809], ["O", 0.1755, 0.8037, 0.4624], ["O", 0.3101, 0.7894, 0.7974], ["O", 0.3332, 0.5717, 0.4477], ["O", 0.5331, 0.6437, 0.3089], ["O", 0.0017, 0.0236, 0.4609], ["Sc", 0.8264, 0.9264, 0.5007], ["Sc", 0.6373, 0.6566, 0.7255], ["Sc", 0.5725, 0.3692, 0.6691], ["O", 0.9306, 0.7495, 0.2443], ["Zr", 0.4882, 0.2508, 0.5466], ["Zr", 0.5374, 0.4067, 0.8098], ["O", 0.8058, 0.7552, 0.7743], ["O", 0.6369, 0.5329, 0.2407], ["Sc", 0.7576, 0.9842, 0.7594], ["Sc", 0.8522, 0.3696, 0.4596], ["O", 0.2832, 0.9291, 0.2961], ["Sc", 0.1979, 0.1736, 0.8368], ["O", 0.0427, 0.7138, 0.721], ["O", 0.6989, 0.7449, 0.6482], ["O", 0.2403, 0.6806, 0.3799], ["O", 0.2015, 0.2555, 0.429], ["Sc", 0.4087, 0.1234, 0.7562], ["O", 0.5248, 0.5687, 0.5122], ["O", 0.5077, 0.0801, 0.5685], ["Sc", 0.1736, 0.8335, 0.7781], ["O", 0.3, 0.9525, 0.7081], ["Sc", 0.7532, 0.3003, 0.8162], ["O", 0.746, 0.4521, 0.4306], ["Sc", 0.8391, 0.5617, 0.2364], ["O", 0.6755, 0.5005, 0.7334], ["Sc", 0.0356, 0.2815, 0.6195], ["Sc", 0.3855, 0.1282, 0.3163], ["O", 0.8739, 0.2747, 0.2865], ["Sc", 0.8789, 0.9231, 0.6203], ["O", 0.3825, 0.7429, 0.6754], ["O", 0.0556, 0.0109, 0.8845], ["Sc", 0.87, 0.5931, 0.7671], ["Sc", 0.1014, 0.7784, 0.2775], ["O", 0.6017, 0.4304, 0.5866], ["O", 0.9617, 0.2811, 0.6936], ["O", 0.2902, 0.8541, 0.6035], ["Sc", 0.6328, 0.0005, 0.4172], ["O", 0.3902, 0.1834, 0.6222], ["O", 0.5939, 0.8162, 0.7362], ["O", 0.7913, 0.0109, 0.3729], ["O", 0.5293, 0.8123, 0.3803], ["O", 0.2279, 0.4708, 0.3144], ["O", 0.4789, 0.5005, 0.6656], ["O", 0.3929, 0.101, 0.4819], ["O", 0.7746, 0.4026, 0.6505], ["Zr", 0.5561, 0.2243, 0.4297], ["O", 0.6774, 0.7845, 0.4555], ["O", 0.4115, 0.2951, 0.7415], ["Zr", 0.3836, 0.6209, 0.3625], ["O", 0.0085, 0.1104, 0.5828], ["Sc", 0.4865, 0.728, 0.4978], ["O", 0.889, 0.0065, 0.7017], ["Sc", 0.5729, 0.5911, 0.594], ["O", 0.4752, 0.546, 0.7766], ["O", 0.1861, 0.2512, 0.6639], ["O", 0.0292, 0.5741, 0.2651], ["Sc", 0.7124, 0.277, 0.3209], ["H", 0.1199, 0.1205, 0.253], ["H", 0.5524, 0.0923, 0.2425], ["H", 0.6086, 0.5905, 0.2235], ["H", 0.85, 0.8566, 0.2639], ["H", 0.0932, 0.9982, 0.9184], ["H", 0.9716, 0.3417, 0.8823], ["H", 0.752, 0.5929, 0.8818], ["H", 0.8673, 0.0559, 0.8571]]}, "structure_after_r2scan": {"lattice_angstrom": [[11.424, 0.0, 0.0], [-5.712, 9.894, 0.0], [0.0, 0.0, 24.315]], "sites_fractional": [["W", 0.2532, 0.7142, 0.0641], ["Se", 0.9194, 0.3793, 0.995], ["Se", 0.9184, 0.3795, 0.1329], ["W", 0.42, 0.0465, 0.0643], ["Se", 0.0872, 0.7149, 0.9947], ["Se", 0.0874, 0.7146, 0.1326], ["W", 0.2524, 0.2149, 0.0642], ["Se", 0.9162, 0.8787, 0.9963], ["Se", 0.9185, 0.8812, 0.1334], ["W", 0.4193, 0.5461, 0.0646], ["Se", 0.0858, 0.2141, 0.9953], ["Se", 0.0857, 0.2138, 0.1332], ["W", 0.5851, 0.8793, 0.0647], ["Se", 0.253, 0.5467, 0.9957], ["Se", 0.2523, 0.5468, 0.1331], ["W", 0.5827, 0.3766, 0.0638], ["Se", 0.2528, 0.0472, 0.9963], ["Se", 0.2519, 0.047, 0.1328], ["W", 0.7517, 0.7148, 0.0645], ["Se", 0.4188, 0.3805, 0.9951], ["Se", 0.4184, 0.379, 0.1334], ["W", 0.9194, 0.0474, 0.0642], ["Se", 0.5851, 0.7131, 0.9957], ["Se", 0.5851, 0.7131, 0.1336], ["W", 0.7516, 0.2137, 0.0639], ["Se", 0.4199, 0.8801, 0.9954], ["Se", 0.419, 0.8801, 0.1334], ["W", 0.9228, 0.5471, 0.0632], ["Se", 0.5848, 0.2125, 0.9947], ["Se", 0.5856, 0.2131, 0.1331], ["W", 0.0841, 0.8795, 0.0643], ["Se", 0.752, 0.5458, 0.9963], ["Se", 0.7538, 0.5449, 0.1293], ["W", 0.0856, 0.3799, 0.0643], ["Se", 0.7516, 0.046, 0.9956], ["Se", 0.7525, 0.0476, 0.133], ["O", 0.2408, 0.056, 0.383], ["O", 0.0382, 0.7559, 0.3533], ["Sc", 0.6777, 0.7896, 0.3541], ["O", 0.1845, 0.0338, 0.7826], ["Sc", 0.2389, 0.8662, 0.3823], ["O", 0.5344, 0.2184, 0.8125], ["O", 0.5119, 0.9159, 0.4925], ["O", 0.4571, 0.6914, 0.5844], ["O", 0.2807, 0.2393, 0.53], ["Sc", 0.02, 0.3568, 0.7665], ["O", 0.4575, 0.0205, 0.3888], ["O", 0.831, 0.2427, 0.596], ["O", 0.147, 0.9503, 0.5392], ["Sc", 0.9773, 0.1809, 0.439], ["Sc", 0.9154, 0.4709, 0.5927], ["O", 0.0291, 0.3696, 0.4688], ["Sc", 0.2664, 0.6569, 0.6043], ["O", 0.8788, 0.4227, 0.7661], ["O", 0.6892, 0.6168, 0.3727], ["Sc", 0.8824, 0.095, 0.3084], ["Sc", 0.1144, 0.8146, 0.6547], ["Sc", 0.185, 0.0752, 0.4614], ["O", 0.9933, 0.7404, 0.8293], ["O", 0.0728, 0.1337, 0.2862], ["O", 0.0096, 0.2479, 0.3602], ["O", 0.7532, 0.4602, 0.3112], ["O", 0.8638, 0.6929, 0.4566], ["Zr", 0.992, 0.7501, 0.5206], ["Zr", 0.0222, 0.4295, 0.3213], ["Sc", 0.6757, 0.0802, 0.5486], ["Sc", 0.3665, 0.6873, 0.756], ["O", 0.7879, 0.0862, 0.4804], ["O", 0.7302, 0.145, 0.7629], ["O", 0.0602, 0.9559, 0.6532], ["Sc", 0.174, 0.1103, 0.5932], ["O", 0.4009, 0.4443, 0.3823], ["Sc", 0.3438, 0.3928, 0.4687], ["Zr", 0.7467, 0.2222, 0.6796], ["O", 0.6121, 0.0239, 0.6524], ["Zr", 0.14, 0.5808, 0.4576], ["O", 0.7946, 0.8898, 0.2835], ["O", 0.9639, 0.4832, 0.3905], ["O", 0.532, 0.2807, 0.3543], ["Sc", 0.6583, 0.5725, 0.4566], ["O", 0.9091, 0.2795, 0.8489], ["O", 0.7189, 0.4664, 0.8377], ["Sc", 0.2097, 0.2804, 0.3438], ["O", 0.0937, 0.4734, 0.6057], ["Sc", 0.5638, 0.8289, 0.6468], ["O", 0.546, 0.1866, 0.698], ["O", 0.4959, 0.3517, 0.4683], ["O", 0.2065, 0.494, 0.7454], ["O", 0.7124, 0.2065, 0.3983], ["O", 0.9561, 0.537, 0.5092], ["O", 0.656, 0.2446, 0.5039], ["Sc", 0.4258, 0.0215, 0.6454], ["O", 0.9933, 0.6727, 0.5994], ["O", 0.7112, 0.927, 0.5758], ["Zr", 0.8833, 0.8242, 0.8471], ["O", 0.7462, 0.6848, 0.8946], ["O", 0.3617, 0.3091, 0.8586], ["Sc", 0.0725, 0.0846, 0.7166], ["O", 0.3575, 0.2853, 0.2937], ["Sc", 0.3065, 0.3967, 0.7186], ["Zr", 0.5394, 0.4588, 0.3194], ["O", 0.5393, 0.1386, 0.2693], ["O", 0.8354, 0.9847, 0.8326], ["O", 0.8559, 0.7996, 0.5543], ["O", 0.2713, 0.6914, 0.5209], ["Sc", 0.3301, 0.9078, 0.5214], ["O", 0.1096, 0.2305, 0.7768], ["Sc", 0.8645, 0.5988, 0.3816], ["O", 0.1591, 0.7934, 0.4621], ["O", 0.2983, 0.7827, 0.7984], ["O", 0.3148, 0.5587, 0.4482], ["O", 0.5155, 0.6293, 0.308], ["O", 0.9852, 0.0118, 0.4619], ["Sc", 0.809, 0.9134, 0.501], ["Sc", 0.6252, 0.6511, 0.7265], ["Sc", 0.5611, 0.3638, 0.6698], ["O", 0.9198, 0.7363, 0.2412], ["Zr", 0.4722, 0.2408, 0.5464], ["Zr", 0.524, 0.4005, 0.8102], ["O", 0.794, 0.7517, 0.7752], ["O", 0.6233, 0.5179, 0.2391], ["Sc", 0.7444, 0.9797, 0.7591], ["Sc", 0.8354, 0.3589, 0.46], ["O", 0.2681, 0.9158, 0.2956], ["Sc", 0.1854, 0.1694, 0.8361], ["O", 0.0291, 0.7075, 0.7223], ["O", 0.6837, 0.7362, 0.649], ["O", 0.2241, 0.6686, 0.38], ["O", 0.1847, 0.2427, 0.4284], ["Sc", 0.3955, 0.1174, 0.7557], ["O", 0.5075, 0.5573, 0.5124], ["O", 0.4922, 0.0709, 0.5686], ["Sc", 0.1626, 0.8279, 0.7787], ["O", 0.2853, 0.9436, 0.7085], ["Sc", 0.7398, 0.2941, 0.8176], ["O", 0.7288, 0.4403, 0.431], ["Sc", 0.8247, 0.547, 0.2391], ["O", 0.6633, 0.4945, 0.7346], ["Sc", 0.0192, 0.2707, 0.6199], ["Sc", 0.3677, 0.1151, 0.3168], ["O", 0.8554, 0.2609, 0.2868], ["Sc", 0.8632, 0.9131, 0.6209], ["O", 0.3662, 0.7281, 0.6763], ["O", 0.0548, 0.006, 0.8858], ["Sc", 0.8575, 0.5883, 0.7693], ["Sc", 0.0876, 0.7639, 0.2772], ["O", 0.5885, 0.4207, 0.5866], ["O", 0.9461, 0.2765, 0.6939], ["O", 0.2777, 0.8452, 0.6043], ["Sc", 0.6146, 0.9873, 0.4171], ["O", 0.3724, 0.1723, 0.6219], ["O", 0.5804, 0.8095, 0.7367], ["O", 0.7731, 0.9973, 0.3726], ["O", 0.5119, 0.7994, 0.3797], ["O", 0.2101, 0.4576, 0.3151], ["O", 0.466, 0.4916, 0.6654], ["O", 0.3763, 0.0897, 0.4817], ["O", 0.7631, 0.3955, 0.6526], ["Zr", 0.5399, 0.2131, 0.4302], ["O", 0.6587, 0.7727, 0.4557], ["O", 0.3974, 0.2884, 0.7415], ["Zr", 0.3664, 0.6077, 0.3628], ["O", 0.9911, 0.0987, 0.5827], ["Sc", 0.4684, 0.7156, 0.4983], ["O", 0.8743, 0.0018, 0.7011], ["Sc", 0.5603, 0.583, 0.594], ["O", 0.4615, 0.5396, 0.7765], ["O", 0.1699, 0.2419, 0.6635], ["O", 0.0113, 0.559, 0.2651], ["Sc", 0.6921, 0.2602, 0.3211], ["H", 0.1001, 0.0959, 0.2571], ["H", 0.5195, 0.0542, 0.2527], ["H", 0.6025, 0.5849, 0.2255], ["H", 0.835, 0.8456, 0.263], ["H", 0.1052, 0.9839, 0.9117], ["H", 0.9528, 0.3234, 0.8828], ["H", 0.7346, 0.5963, 0.8835], ["H", 0.8675, 0.0708, 0.8512]]}, "definitions": "The barrier for holes is the channel's valence edge less the insulator's, and that for electrons is the insulator's conduction edge less the channel's. By our own rule, the glass's valence edge passes over one filled level for every 20 anions, which in oxides usually puts it 0.2 to 0.7 eV under the highest, and with nitrogen can put it further. Its conduction edge passes over up to as many empty levels that are spread over fewer than ten atoms.", "run_times": ["r²SCAN and HSE06 on the channel in our DFT code, 2 runs (3 to 12 atoms): 24 to 45 s each on 16 vCPUs (AMD EPYC, Intel Xeon).", "melt, quench and vibrations of the glass with PET-MAD, 6 runs (104 atoms): 4,457 to 4,699 s each on 4 vCPUs (AMD EPYC).", "r²SCAN relaxation of the glass in our DFT code, 6 runs (104 atoms): 127 to 470 s each on 16 vCPUs (AMD EPYC, Intel Xeon).", "levels of the glass in our DFT code, once with HSE06 and twice with dielectric-dependent PBE0, 6 runs (104 atoms): 220 to 714 s each on 16 vCPUs (AMD EPYC, Intel Xeon).", "melt and quench of the film with PET-MAD, 16 runs (142 atoms): 1,875 to 2,496 s each on 4 vCPUs (AMD EPYC).", "relaxation of the sheet on the film with PET-MAD and D3, 16 runs (178 atoms): 267 to 753 s each on 4 vCPUs (AMD EPYC, Intel Xeon).", "r²SCAN+rVV10 relaxation of the stack in our DFT code, 16 runs (178 atoms): 90 to 401 s each on 16 vCPUs (AMD EPYC, Intel Xeon)."]}